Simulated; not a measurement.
{"material": "amorphous La₀.₇Er₀.₃O₁.₅ on InGaAs₂", "family": "amorphous insulators on silicon, germanium and other cubic channels", "design": {"channel": "InGaAs2", "host": "La", "guest": "Er", "share": 0.3, "nitrogen": 0}, "what": "one cell of amorphous La₀.₇Er₀.₃O₁.₅", "formula": "Er11La25O54", "method": "Quenched from the melt with the learned potential PET-MAD, which also gave the vibrations, and relaxed with its cell in r²SCAN (our DFT code). The gap with vibrations is from one snapshot, so its difference from the gap at rest is noisy. A gap is at Γ. It passes over one filled level for every 20 anions, and up to as many empty ones that are spread over fewer than ten atoms. The optical permittivity is from r²SCAN in VASP.", "check_against_measurements": {"summary": "This method failed its check, against internal photoemission from one group on 12 channels and photoemission from seven groups on silicon. Between channels, a change in the insulator's conduction edge over the channel's valence edge was 0.68 eV off (root mean square), where 0.5 was allowed and predicting no change gives 0.70. A change of insulator was 0.69 eV off for electrons, against 0.64, and 0.87 for holes, against 0.92. Without silica, both were about twice as far off as predicting no change. Against internal photoemission, the conduction edges of insulators other than silica lay 0.5 eV too low on silicon, on average, and 0.5 eV too high on germanium. Barriers for holes were 0.7 eV too high on average, and Al₂O₃'s and HfO₂'s on silicon 0.9 to 2.3 eV too high. Nine of the alloy channels weren't compared, SiGe among them. The channel's gap, which the barrier for electrons subtracts, is unchecked, as are the density, the permittivity and the bonds.", "properties": {}}, "known_limit": "Where our DFT code holds a lanthanide's 4f shell in the core, it uses pslibrary's PAW files with an added f projector. That projector was set by agreement with VASP, so a repeat in VASP isn't wholly independent.", "caveats": ["The learned potential treated Er as Y. DFT has Er with its 4f shell in the core, so the edges leave out any 4f levels.", "By our own rule, a cell is partly crystallised if its cations' strongest Bragg peak is over half a perfect crystal's. Glassy ones have 0.15 to 0.4 of it, and some lie between.", "The hybrid's gaps of these glasses can miss those of real films by about 2 eV either way. Silica's is 9.9 eV against a measured 8.9 (Afanas'ev and Stesmans, 2000)."], "quench_ps": 13.8, "partly_crystallised": false, "density_g_cm3": 6.739, "optical_permittivity_zz": 4.084, "gap_ev": {"r2scan": 3.774, "hse06": 4.747, "dielectric_dependent_pbe0": 5.441, "dielectric_dependent_pbe0_with_vibrations": 5.186}, "cations": {"Er": {"anions_around": 5.909, "median_bond_angstrom": 2.244}, "La": {"anions_around": 6.28, "median_bond_angstrom": 2.464}}, "largest_force_left_ev_angstrom": 0.034, "structure_from_learned_potential": {"lattice_angstrom": [[11.557, 0.0, 0.0], [0.0, 11.557, 0.0], [0.0, 0.0, 11.557]], "sites_fractional": [["La", 0.5491, 0.151, 0.0644], ["O", 0.5317, 0.1977, 0.7966], ["O", 0.4239, 0.4199, 0.421], ["Er", 0.8138, 0.2983, 0.5551], ["La", 0.0922, 0.6637, 0.0921], ["O", 0.951, 0.0176, 0.8675], ["Er", 0.744, 0.0545, 0.3911], ["O", 0.6919, 0.0107, 0.979], ["O", 0.1573, 0.2394, 0.6726], ["O", 0.213, 0.8333, 0.0618], ["O", 0.5756, 0.9803, 0.4554], ["Er", 0.802, 0.137, 0.8712], ["O", 0.4315, 0.9847, 0.1153], ["O", 0.0578, 0.741, 0.9078], ["La", 0.405, 0.7887, 0.0483], ["La", 0.657, 0.3675, 0.8081], ["O", 0.9553, 0.3659, 0.4448], ["La", 0.2377, 0.0407, 0.5252], ["Er", 0.5702, 0.0975, 0.6318], ["O", 0.1636, 0.0945, 0.074], ["O", 0.9001, 0.6585, 0.4034], ["La", 0.1265, 0.9274, 0.9047], ["O", 0.8886, 0.082, 0.2705], ["O", 0.1, 0.9999, 0.3772], ["O", 0.4072, 0.289, 0.1782], ["O", 0.8394, 0.2736, 0.7396], ["O", 0.2258, 0.8321, 0.5723], ["Er", 0.5263, 0.9205, 0.2744], ["La", 0.2387, 0.3687, 0.5296], ["La", 0.1235, 0.6662, 0.6667], ["La", 0.6099, 0.6152, 0.9796], ["La", 0.2008, 0.3118, 0.1105], ["O", 0.959, 0.7705, 0.6747], ["O", 0.2774, 0.6696, 0.7926], ["La", 0.2345, 0.9655, 0.2162], ["O", 0.7113, 0.745, 0.6939], ["O", 0.6277, 0.5104, 0.1675], ["La", 0.9684, 0.0994, 0.0929], ["La", 0.8262, 0.6228, 0.5805], ["La", 0.8975, 0.6474, 0.8555], ["O", 0.1185, 0.7402, 0.2903], ["O", 0.7035, 0.4499, 0.6163], ["O", 0.1729, 0.5634, 0.4915], ["Er", 0.3751, 0.82, 0.7183], ["O", 0.0191, 0.2849, 0.197], ["O", 0.8938, 0.1281, 0.5093], ["O", 0.7562, 0.7621, 0.9437], ["O", 0.2056, 0.4954, 0.2007], ["La", 0.5153, 0.5226, 0.5797], ["La", 0.9548, 0.8575, 0.3343], ["La", 0.0339, 0.5203, 0.3374], ["O", 0.5283, 0.9212, 0.6808], ["O", 0.7362, 0.0295, 0.724], ["O", 0.7312, 0.8742, 0.2814], ["O", 0.3552, 0.4121, 0.6855], ["O", 0.9091, 0.576, 0.1794], ["Er", 0.3469, 0.5081, 0.8559], ["La", 0.9088, 0.9676, 0.6463], ["La", 0.2845, 0.7203, 0.4151], ["La", 0.3241, 0.2023, 0.777], ["O", 0.244, 0.3462, 0.9112], ["O", 0.7643, 0.5015, 0.9209], ["O", 0.7023, 0.2635, 0.9884], ["O", 0.9516, 0.883, 0.1283], ["O", 0.2715, 0.9861, 0.7715], ["O", 0.6551, 0.207, 0.4932], ["O", 0.6002, 0.1071, 0.2492], ["O", 0.3604, 0.0169, 0.3623], ["O", 0.6518, 0.6434, 0.4556], ["La", 0.4603, 0.2027, 0.3757], ["Er", 0.0166, 0.1919, 0.3708], ["Er", 0.6186, 0.8176, 0.5409], ["La", 0.031, 0.351, 0.81], ["O", 0.3906, 0.781, 0.2626], ["O", 0.5296, 0.5181, 0.8115], ["O", 0.8072, 0.8952, 0.4994], ["O", 0.9439, 0.2502, 0.9602], ["O", 0.3946, 0.1645, 0.5757], ["O", 0.9794, 0.5209, 0.7029], ["La", 0.8573, 0.4026, 0.0724], ["Er", 0.6535, 0.8766, 0.8221], ["O", 0.4062, 0.5728, 0.0319], ["Er", 0.7626, 0.8782, 0.0909], ["O", 0.0092, 0.4957, 0.9653], ["La", 0.4298, 0.4844, 0.2164], ["La", 0.7271, 0.6513, 0.2734], ["O", 0.2075, 0.2211, 0.4002], ["O", 0.6012, 0.7687, 0.1315], ["O", 0.4449, 0.7139, 0.5645], ["O", 0.497, 0.7847, 0.8737]]}, "structure_after_r2scan": {"lattice_angstrom": [[11.547, -0.071, 0.031], [-0.071, 11.141, 0.005], [0.031, 0.005, 11.83]], "sites_fractional": [["La", 0.551, 0.156, 0.077], ["O", 0.5293, 0.208, 0.7758], ["O", 0.4222, 0.414, 0.4198], ["Er", 0.8261, 0.2975, 0.5597], ["La", 0.0811, 0.6759, 0.0896], ["O", 0.9487, 0.0164, 0.8577], ["Er", 0.7396, 0.0542, 0.3934], ["O", 0.6947, 0.0112, 0.981], ["O", 0.1572, 0.2215, 0.6588], ["O", 0.2149, 0.8411, 0.0628], ["O", 0.5725, 0.9752, 0.4538], ["Er", 0.8049, 0.1359, 0.8716], ["O", 0.4259, 0.9783, 0.1373], ["O", 0.0526, 0.7546, 0.9108], ["La", 0.4045, 0.7888, 0.0467], ["La", 0.6647, 0.3674, 0.802], ["O", 0.9739, 0.3631, 0.4535], ["La", 0.2314, 0.0358, 0.5321], ["Er", 0.571, 0.1009, 0.625], ["O", 0.1519, 0.1001, 0.0762], ["O", 0.8994, 0.6537, 0.3999], ["La", 0.1289, 0.9415, 0.9061], ["O", 0.8873, 0.082, 0.2778], ["O", 0.0904, 0.9998, 0.3913], ["O", 0.4032, 0.2849, 0.1764], ["O", 0.8497, 0.2687, 0.738], ["O", 0.2344, 0.8326, 0.5881], ["Er", 0.5254, 0.9069, 0.2796], ["La", 0.2277, 0.3671, 0.5232], ["La", 0.135, 0.6593, 0.665], ["La", 0.6095, 0.6112, 0.9791], ["La", 0.1986, 0.3168, 0.1041], ["O", 0.9712, 0.771, 0.6633], ["O", 0.2758, 0.6775, 0.8043], ["La", 0.2237, 0.9692, 0.2198], ["O", 0.7227, 0.7574, 0.6967], ["O", 0.6273, 0.5072, 0.1628], ["La", 0.9572, 0.1028, 0.1009], ["La", 0.8315, 0.6269, 0.5764], ["La", 0.8984, 0.6574, 0.8459], ["O", 0.1285, 0.7595, 0.2858], ["O", 0.711, 0.4479, 0.6169], ["O", 0.1732, 0.5703, 0.4825], ["Er", 0.3776, 0.8235, 0.7246], ["O", 0.0165, 0.2921, 0.2046], ["O", 0.8943, 0.1264, 0.5059], ["O", 0.7556, 0.7646, 0.9396], ["O", 0.2036, 0.5004, 0.1992], ["La", 0.5146, 0.5158, 0.579], ["La", 0.9486, 0.8576, 0.3342], ["La", 0.0371, 0.518, 0.3302], ["O", 0.5316, 0.9227, 0.6823], ["O", 0.7313, 0.0382, 0.7266], ["O", 0.7262, 0.8711, 0.2776], ["O", 0.3293, 0.4299, 0.6801], ["O", 0.9021, 0.5842, 0.1788], ["Er", 0.3462, 0.5111, 0.854], ["La", 0.9021, 0.9683, 0.6448], ["La", 0.2929, 0.7353, 0.416], ["La", 0.3273, 0.2067, 0.7675], ["O", 0.2439, 0.3446, 0.9053], ["O", 0.7681, 0.5056, 0.9145], ["O", 0.6989, 0.2645, 0.9856], ["O", 0.9479, 0.8813, 0.1297], ["O", 0.2818, 0.9918, 0.78], ["O", 0.6651, 0.2077, 0.4961], ["O", 0.6008, 0.1064, 0.2548], ["O", 0.3477, 0.9555, 0.3726], ["O", 0.6516, 0.6419, 0.4636], ["La", 0.4505, 0.2057, 0.3726], ["Er", 0.0177, 0.1882, 0.3722], ["Er", 0.6164, 0.8161, 0.5488], ["La", 0.0343, 0.3491, 0.8113], ["O", 0.4294, 0.723, 0.2725], ["O", 0.5254, 0.512, 0.8079], ["O", 0.7986, 0.8919, 0.4978], ["O", 0.9418, 0.2502, 0.9616], ["O", 0.3971, 0.1634, 0.5667], ["O", 0.9834, 0.515, 0.7031], ["La", 0.8555, 0.4101, 0.0677], ["Er", 0.6536, 0.8811, 0.8221], ["O", 0.4036, 0.5684, 0.0268], ["Er", 0.7587, 0.8738, 0.0877], ["O", 0.0116, 0.501, 0.9658], ["La", 0.4244, 0.5006, 0.2185], ["La", 0.7183, 0.6473, 0.2781], ["O", 0.2179, 0.2117, 0.3876], ["O", 0.603, 0.7697, 0.1214], ["O", 0.4466, 0.7098, 0.5774], ["O", 0.4966, 0.7921, 0.8767]]}, "run_times": ["r²SCAN and HSE06 on the channel's crystal in our DFT code (8 atoms): 279 s on 16 vCPUs (AMD EPYC).", "melt, quench and vibrations of the glass with PET-MAD, 6 runs (90 atoms): 1,551 to 2,397 s each on 4 vCPUs (AMD EPYC).", "r²SCAN relaxation of the glass in our DFT code, 6 runs (90 atoms): 178 to 2,079 s each on 16 vCPUs (AMD EPYC, Intel Xeon).", "levels of the glass in our DFT code, once with HSE06 and twice with dielectric-dependent PBE0, 6 runs (90 atoms): 244 to 489 s each on 16 vCPUs (AMD EPYC, Intel Xeon).", "melt and quench of the insulator on the channel with PET-MAD, 10 runs (225 atoms): 413 to 1,652 s each on 16 vCPUs (AMD EPYC, Intel Xeon).", "r²SCAN relaxation of the stack in our DFT code, 10 runs (225 atoms): 401 to 1,061 s each on 16 vCPUs (Intel Xeon)."]}